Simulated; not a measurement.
{"formula": "ZnSb2O6", "space_group": "P4_2/mnm", "property": "point defect", "of": {"defect": "interstitial H"}, "method": {"name": "HSE06 supercell at one k-point, with the atoms held where r²SCAN left them after a search in PBEsol, and corrected for its size", "program": "VASP 6.6.1, with our DFT code for the band gap and the permittivities, and pydefect 0.10.1 for the correction", "known_error": "Hydrogen's levels were 0.09 eV from measured ones on average in eight semiconductors."}, "notes": ["Charges from +1 to −1 were calculated, in a supercell of 90 atoms whose images lie 10.4 Å apart. There, at one mean-value k-point, away from Γ, VASP relaxed twelve defect structures with PBEsol, and then, with r²SCAN, the best at each charge that the defect held. A relaxation stops, often at its first step in the second functional, once it is predicted to gain under 4 meV more in the first or 8 meV in the second, and that gain is counted. One that runs out of steps may have up to 50 meV left. The size correction (after Kumagai and Oba) uses a static permittivity of 10.0 to 12.6 by axis.", "Only its likeliest places were calculated, so a lower one may have been missed. Only the nearest neighbours are listed, so longer bonds may be left out.", "The remaining notes are on the crystal's structure and ground state.", "The gap of an oxide of Zn, Cd, In or tetravalent Sn in r²SCAN is often half the real one."], "caution": "Some of these results are doubtful; see the notes after them.", "structure": {"cell": {"a": 4.682, "c": 9.294}, "sites": [["Zn", "2a", 0, 0, 0], ["Sb", "4e", 0, 0, 0.3322], ["O", "4f", 0.3111, 0.3111, 0], ["O", "8j", 0.3007, 0.3007, 0.3267]], "relaxed_in": "r²SCAN", "starting_structure": "a measured one from the Crystallography Open Database"}, "values": {"host_band_gap_eV": 2.77, "stable_charges": [1, 0], "transition_levels": [{"charges": "+1/0", "above_valence_band_eV": 2.74, "below_conduction_band_eV": 0.03, "kind": "shallow donor"}]}, "ground_state": {"method": "r²SCAN", "program": "our DFT code", "energy_above_hull_meV_per_atom": 0, "magnetic_order": "none"}, "notes_on_the_results": {"notes": ["VASP then ran HSE06 on two of the defect's structures and on the perfect cell, with the atoms held. Those are the states that were stable in r²SCAN or might become so, and the hybrid hasn't tested any other charge. The valence-band top is the perfect cell's highest level, moved by r²SCAN's step from its k-point to the true top, and the gap of 2.8 eV is HSE06's by our DFT code. These values leave out spin–orbit coupling, which hardly changes the ground state's gap.", "As the Fermi level rises through the gap, the defect's charge goes from +1 to 0. (+1/0) is shallow: no deeper state of its electron was found, and a hydrogen-like model with a calculated band mass of 0.25 free-electron masses binds it by roughly 0.025 eV. No negative state was found to be stable in the gap.", "Counting from the valence-band top, the study from r²SCAN's energies, in the same gap, has (+1/0) shallow, about 0.025 eV from the conduction-band bottom by a hydrogen-like model.", "At a charge of +1, it has 1 O at 1.00 Å.", "In HSE06 some of the charge is in a band at a charge of 0, so that state is left out.", "These further numbers aren't settled. A state at a charge of 0 isn't counted, since some of the charge is in a band. If it is counted, then by HSE06's own states, at +1 and 0, (+1/0) lies 0.57 eV inside the conduction band. The energy of so spread an electron depends on the cell. At its one k-point, the perfect crystal's lowest empty level lies 0.82 eV above the conduction-band bottom, and the electron gains up to 0.13 eV by exchange with itself.", "A shallow level's depth isn't the hybrid's own, since the model takes its mass and permittivity from the study in r²SCAN. HSE06 often makes so wide a gap too narrow, by a few tenths of an eV or, in the widest, by over 2 eV, so levels may lie further from one edge or both than is given, and one just inside the true gap may be missed."]}, "run_times": {"this_property": ["Our DFT code, r²SCAN single point (18 atoms, 75 k-points): 7 s on 4 vCPUs (Intel Xeon 6975P-C).", "Our DFT code, HSE06 single point with band energies (18 atoms, 75 k-points, bands at 2 k-points): 68 s on 16 vCPUs (AMD EPYC).", "Our DFT code, r²SCAN single point with band energies (18 atoms, 108 k-points, bands at 4 k-points): 11 s on 4 vCPUs (Intel Xeon Platinum 8488C).", "Our DFT code, r²SCAN DFPT Γ-point phonons, permittivity and Born charges with their ground state (18 atoms, 64 k-points, further k-points of its own for the field's response): 2.4 min on 4 vCPUs (AMD EPYC).", "pydefect, finite-size charge corrections, 15 runs: 2 to 3 s each on 4 vCPUs (AMD EPYC), summing to 32 s.", "Its runs, timed or not, include those on the perfect crystal, and the semilocal search for the defect's structures."]}}